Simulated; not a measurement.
{"material": "amorphous Ge₂₅Sb₉Te₄₀Se₂₆", "family": "selector and phase-change alloys", "design": {"base": "Te", "second": "Se", "second_percent": 26, "third": "Ge", "third_percent": 25, "fourth": "Sb", "fourth_percent": 9}, "nominal_atomic_percent": {"Ge": 25.0, "Sb": 9.0, "Se": 26.0, "Te": 40.0}, "method": "One cell of this glass, which learned potentials quenched from the melt and DFT then relaxed. One cell's values scatter about the glass's. The melts were cooled under a load, which was chosen to bring six trial glasses near their measured densities. So fast a quench leaves more disorder than a real glass has, and the composition may really crystallise or unmix. VASP then calculated the cells in r²SCAN+rVV10 at one k-point, without spin. A cell counts as relaxed if no force is over 0.15 eV/Å. A learned potential proposes how the ions follow a strain or a field, and directions in which it slides are pinned. That can leave one cell's modulus a fifth too high. The moduli are Voigt's averages, an upper bound. Neighbours are counted within 0.4 Å of the sum of their covalent radii but not across four-membered rings, and their means are over the atoms. The mean bond length averages each kind of bond's median. The formation energy is from the elements' crystals and molecules, whose runs had their own cutoff and k-meshes, with no correction. The electrons' responses are plain r²SCAN's. The spectrum is of independent electrons on a finer mesh, with the empty bands raised by HSE06's shift. Tauc's line is fitted where α is 100,000 to 400,000 per cm. The index is at 1550 nm, from that spectrum alone. The index leaves out the defects' absorption, below the Tauc gap or under 0.25 eV in r²SCAN. A nearly gapless cell's index can be a fifth from the others'.", "check_against_measurements": {"summary": "Against measurements on chalcogenide films and glasses, this method's mean error, and its root-mean-square error in a change, were: density 3% low and 4% (32 cases, and 1 with no value); Young's modulus 14% low and 20% (32 cases); index 7% high and 11% (18 cases); dielectric constant κ 4% high and 24% (8 cases, and 2 with no value); Tauc gap 22% low and 29% (27 cases). Over amorphous materials of all sorts, they were 1% high and 2% for 50 bond lengths, and 1% high and 13% for 53 coordination numbers. Between like materials the Tauc gap did no better than predicting no change. There were too few cases to judge dielectric constant κ. No formation energy or thermal conductivity was compared.", "properties": {"density": {"bar": "met", "least_change_taken_as_resolved": "10%"}, "Young's modulus": {"bar": "missed, with an error in a change of 20%, against a bar of 13% and 44% for predicting no change", "least_change_taken_as_resolved": "22%"}, "refractive index": {"bar": "missed, with an error in a change of 11%, against a bar of 3.5% and 22% for predicting no change", "least_change_taken_as_resolved": "13%"}, "mean bond length": {"bar": "missed, with an error in a change of 2.7% among films, against a bar of 2% and 22% for predicting no change", "least_change_taken_as_resolved": "4%"}, "mean coordination number": {"bar": "missed, with an error in a change of 13% (15% among films), against a bar of 10% and 69% for predicting no change", "least_change_taken_as_resolved": "17%"}}, "failed": {"Tauc gap, between like materials": "an error in a change of 29%, against a bar of 9% and 24% for predicting no change"}}, "atoms_in_the_cell": {"Ge": 25, "Sb": 8, "Se": 26, "Te": 40}, "density_g_per_cm3": 5.16, "youngs_modulus_gpa": 21.238, "mean_coordination": 2.606, "mean_bond_length_angstrom": 2.602, "formation_energy_ev_per_atom": -0.051, "static_dielectric_constant": 22.508, "refractive_index": 3.73, "tauc_gap_ev": 0.751, "bulk_modulus_gpa": 17.801, "shear_modulus_gpa": 8.161, "electronic_dielectric_constant": 12.797, "hse06_gap_between_levels_at_gamma_ev": 0.906, "failures": [], "structure_from_the_learned_potential": {"cubic_cell_side_angstrom": 14.672, "positions_angstrom": {"Ge": [[7.468, 0.939, 10.137], [7.504, 13.654, 13.091], [14.638, 8.704, 8.659], [0.232, 0.126, 12.252], [5.888, 5.099, 5.244], [14.316, 12.178, 3.768], [1.692, 11.044, 10.874], [12.905, 9.028, 2.984], [10.429, 8.097, 9.158], [2.994, 7.309, 10.138], [11.701, 5.414, 11.856], [4.813, 11.335, 13.133], [10.214, 11.998, 10.586], [9.926, 13.517, 8.62], [7.488, 7.082, 7.037], [2.577, 4.06, 3.993], [13.369, 12.744, 9.146], [10.622, 6.93, 0.575], [2.319, 14.403, 5.551], [4.108, 0.499, 8.269], [8.527, 9.931, 0.226], [12.16, 11.49, 0.018], [9.747, 2.93, 12.959], [7.062, 10.128, 3.575], [9.618, 3.184, 0.737]], "Sb": [[1.926, 5.554, 7.119], [12.236, 6.76, 6.182], [10.92, 0.065, 1.905], [7.038, 9.748, 7.125], [11.639, 1.456, 11.695], [8.355, 0.347, 4.863], [4.064, 0.981, 11.976], [2.26, 12.01, 1.115]], "Se": [[10.674, 14.007, 4.361], [1.799, 1.825, 12.862], [10.055, 8.599, 13.626], [12.851, 3.66, 10.787], [4.277, 5.858, 3.631], [12.084, 7.548, 10.806], [9.717, 1.184, 9.276], [0.041, 13.563, 5.714], [5.942, 2.708, 4.983], [11.881, 13.129, 7.328], [3.044, 14.208, 10.167], [9.385, 5.041, 11.934], [13.255, 1.001, 13.761], [6.866, 12.359, 2.594], [6.921, 13.382, 10.624], [7.209, 10.903, 13.037], [0.846, 12.473, 12.692], [1.565, 10.811, 3.48], [11.003, 7.591, 2.876], [12.389, 10.918, 4.381], [11.66, 9.06, 7.36], [5.576, 5.661, 7.532], [5.866, 2.049, 8.732], [7.889, 6.29, 4.809], [9.263, 6.163, 8.452], [12.463, 11.176, 10.648]], "Te": [[0.376, 5.522, 3.084], [5.727, 5.081, 11.769], [2.277, 1.895, 7.047], [14.504, 7.939, 4.869], [13.595, 13.452, 1.523], [13.83, 9.491, 0.666], [4.437, 13.77, 14.119], [8.754, 9.825, 10.203], [6.843, 8.518, 1.567], [0.959, 11.66, 8.392], [8.528, 5.476, 1.288], [14.129, 0.491, 9.768], [0.092, 1.671, 3.488], [9.204, 2.909, 5.741], [2.571, 5.579, 14.157], [2.561, 4.734, 9.744], [7.925, 1.318, 1.537], [10.012, 11.387, 1.766], [2.612, 8.325, 7.714], [2.038, 7.368, 1.454], [1.386, 3.332, 1.449], [7.378, 1.953, 12.566], [5.423, 5.325, 14.472], [14.01, 5.874, 8.262], [4.326, 12.332, 3.148], [13.812, 3.503, 5.501], [4.391, 13.157, 6.627], [10.182, 13.345, 12.772], [5.92, 3.135, 2.397], [2.772, 0.19, 3.042], [5.077, 9.426, 5.087], [9.086, 9.916, 5.178], [5.296, 7.828, 11.232], [4.327, 10.908, 10.554], [12.659, 5.631, 14.271], [11.658, 2.452, 6.905], [3.177, 9.713, 14.365], [0.892, 8.47, 11.309], [11.794, 2.737, 2.056], [7.819, 13.345, 7.148]]}}, "structure_relaxed_by_dft": {"cubic_cell_side_angstrom": 14.738, "positions_angstrom": {"Ge": [[7.51, 0.821, 10.311], [7.642, 13.573, 13.318], [0.077, 8.741, 8.661], [0.155, 0.332, 12.562], [5.925, 5.203, 5.25], [14.395, 12.276, 3.819], [2.003, 10.764, 11.038], [12.912, 9.165, 2.998], [10.547, 8.178, 9.198], [3.072, 7.083, 10.053], [11.633, 5.536, 11.922], [4.845, 11.55, 12.611], [10.331, 11.995, 10.646], [10.025, 13.504, 8.682], [7.559, 7.117, 7.141], [2.609, 4.182, 4.012], [13.573, 12.675, 9.267], [10.62, 7.02, 0.63], [2.397, 14.447, 5.543], [4.121, 0.229, 8.408], [8.457, 10.001, 0.264], [12.14, 11.64, 0.05], [9.779, 3.028, 13.11], [7.057, 10.27, 3.719], [9.659, 3.283, 0.856]], "Sb": [[1.837, 5.509, 7.076], [12.258, 6.874, 6.146], [11.0, 0.159, 2.013], [7.102, 9.788, 7.274], [11.708, 1.639, 11.78], [8.312, 0.423, 4.926], [4.055, 0.904, 12.049], [2.198, 12.406, 0.44]], "Se": [[10.589, 14.031, 4.411], [1.841, 1.991, 12.834], [9.932, 8.613, 13.731], [12.882, 3.837, 10.879], [4.292, 6.024, 3.697], [12.164, 7.62, 10.872], [9.744, 1.08, 9.402], [0.046, 13.862, 5.61], [5.875, 2.825, 4.943], [12.055, 13.164, 7.476], [3.082, 13.988, 10.331], [9.323, 5.095, 11.987], [13.234, 1.341, 13.95], [6.781, 12.517, 2.901], [6.964, 13.339, 10.861], [7.272, 10.946, 13.106], [0.75, 12.811, 12.904], [1.453, 10.894, 3.368], [11.007, 7.713, 2.917], [12.431, 11.053, 4.422], [11.796, 9.157, 7.408], [5.681, 5.635, 7.585], [5.847, 1.829, 8.887], [7.927, 6.42, 4.865], [9.413, 6.226, 8.472], [12.571, 11.139, 10.751]], "Te": [[0.454, 5.678, 3.048], [5.611, 4.877, 11.757], [2.363, 1.732, 7.203], [14.546, 8.09, 4.872], [13.565, 13.579, 1.604], [13.744, 9.561, 0.641], [4.521, 13.98, 14.324], [8.838, 9.838, 10.268], [6.744, 8.684, 1.676], [0.976, 11.438, 8.446], [8.544, 5.563, 1.388], [14.205, 0.376, 10.003], [0.229, 1.74, 3.449], [9.349, 2.932, 5.786], [2.611, 5.802, 14.199], [2.591, 4.541, 9.625], [7.896, 1.42, 1.613], [9.939, 11.518, 1.738], [2.688, 8.231, 7.709], [2.013, 7.621, 1.385], [1.414, 3.43, 1.462], [7.459, 1.88, 12.716], [5.426, 5.454, 14.428], [13.968, 5.741, 8.143], [4.141, 12.221, 3.126], [13.867, 3.467, 5.586], [4.384, 13.079, 6.605], [10.314, 13.413, 12.788], [5.888, 3.221, 2.352], [3.042, 0.07, 3.038], [5.115, 9.472, 5.242], [9.125, 9.923, 5.261], [5.434, 7.66, 10.938], [4.466, 10.396, 9.88], [12.597, 5.668, 14.34], [11.782, 2.13, 6.77], [3.162, 9.955, 14.062], [1.007, 8.166, 11.268], [11.797, 2.859, 2.273], [7.929, 13.311, 7.177]]}}, "run_times": ["melt and quench on a learned NEP in LAMMPS, and an anneal on PET-MAD-S 1.6, 6 runs (99 to 101 atoms): 665 to 872 s each on 4 vCPUs (AMD EPYC, Intel Xeon).", "r²SCAN+rVV10 relaxation in VASP, 6 runs (99 to 101 atoms): 792 to 1,441 s each on 16 vCPUs (AMD EPYC).", "r²SCAN response to a field in VASP, 3 runs (99 to 101 atoms): 3,012 to 3,728 s each on 16 vCPUs (AMD EPYC).", "r²SCAN+rVV10 force constants in VASP, 3 runs (99 to 101 atoms): 685 to 842 s each on 16 vCPUs (AMD EPYC).", "r²SCAN+rVV10 elastic constants in VASP, 6 runs (99 to 101 atoms): 794 to 2,070 s each on 16 vCPUs (AMD EPYC, Intel Xeon).", "HSE06 levels in VASP, 4 runs (99 to 101 atoms): 222 to 378 s each on 16 vCPUs (AMD EPYC, Intel Xeon).", "r²SCAN optical spectrum in VASP, 4 runs (99 to 101 atoms): 514 to 952 s each on 16 vCPUs (AMD EPYC).", "r²SCAN response to a field in VASP, with no result: 8,891 s on 16 vCPUs (AMD EPYC)."]}